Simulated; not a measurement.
{"material": "Cmcm CaAg(010) on P6₃/mmc Mg(0001)", "family": "joints between two conductors", "design": {"substrate": "Mg", "film": "CaAg", "fit": 1}, "method": "One abrupt interface between two stoichiometric slabs in vacuum, at 0 K, with the film strained to the substrate. Indices are on the axes of each space group's standard setting. Each crystal was relaxed beforehand in r²SCAN+rVV10 in VASP. The learned potential PET-MAD ranked its faces and endings, and with D3 chose the arrangement, and but for magnetic metals and some other magnets set the film's thinning and inner displacements and each slab's far face, which DFT holds as they are. r²SCAN+rVV10 in our DFT code (PAW, 480 eV, dipole correction) relaxed up to 6 Å on each side of the interface, and the same atoms of each slab alone, for up to three pairs of endings. The values are those of the pair with the highest work of separation less the cost of its two cuts, which is the potential's less what the bare slabs gain in DFT.", "check_against_measurements": {"summary": "The works were compared with published values for 30 pairs. The 6 pairs of solid elements, whose values rest on estimated surface energies, were 0.27 J/m² off (root mean square), but the 24 of a metal on a carbide, nitride or boride, mostly measured as liquid drops and then raised by 28% (the median by which the solid metals' calculated surface energies exceed their liquids' measured surface tensions), were 1.3 J/m² too high on average, and their differences hardly beat predicting none (1.15 against 1.26 J/m²). The work functions of 41 faces, nearly all of elements, were 0.31 eV off, and 0.11 eV too low on average. Works between other compounds, and the distance, are unchecked. About a fifth of the library was added after this comparison: most of its magnets, ordered alloys and semimetals, every crystal of over 24 atoms, and those with Pr, Nd or a noble gas.", "properties": {"work of separation": {"bar": "missed, with an error in a change of 1.18 J/m², against a bar of 0.45 and 1.44 for predicting no change", "least_change_taken_as_resolved": "1.45 J/m²"}, "contact potential": {"bar": "missed, with an error in a change of 0.41 eV, against a bar of 0.30 and 0.82 for predicting no change", "least_change_taken_as_resolved": "0.45 eV"}}}, "warnings": ["Nothing tests how far the two crystals would react in time, or whether this interface could be grown. Other faces, endings or oxygen contents can give very different values."], "substrate": {"formula": "Mg", "space_group": "P6_3/mmc", "lattice_lengths_A": [3.142, 3.142, 5.236], "face": "(0001)", "cells_in_the_ending": 1, "outer_planes_before_relaxing": "Mg, Mg at 2.6 Å", "bare_work_function_eV": 3.88}, "film": {"formula": "CaAg", "space_group": "Cmcm", "lattice_lengths_A": [3.979, 11.276, 4.695], "face": "(010)", "cells_in_the_ending": 1, "outer_planes_before_relaxing": "Ca, Ag at 0.8 Å, Ag at 2.4 Å", "on_the_relaxed_bare_face": "each element's outermost atom lies at a depth of 0.0 Å for Ca and 0.8 Å for Ag", "note": "The lattice lengths are the unstrained crystal's, and the bare levels the strained film's.", "bare_work_function_eV": 2.69}, "fit": "4 cells of CaAg(010) on 9 of Mg(0001), with [201] along [11-20], in 76.9 Å² and 93 atoms; the film is strained by +2.6% and +0.4% in the plane and −1.2% along its normal", "values": {"work_of_separation_J_per_m2": 1.06, "shortest_distance_across_A": 2.95, "contact_potential_eV": -1.2}, "standard_errors": {}, "definitions": {"work_of_separation_J_per_m2": "The energy to part the interface into two relaxed slabs, with the film still strained.", "shortest_distance_across_A": "The shortest distance between an atom of the substrate and one of the film.", "contact_potential_eV": "The film's work function less the substrate's, on the bare faces that join."}, "search": ["the learned potential PET-MAD, with D3's dispersion, relaxed 32 placings, and has a work of separation of 1.17 J/m² for this one", "Mg ends, before relaxing and in one cell of its face, in Mg, Mg at 2.6 Å", "CaAg ends, before relaxing and in one cell of its face, in Ca, Ag at 0.8 Å, Ag at 2.4 Å"], "other_endings": [], "bonding": "shortest distance across 2.95 Å (Ag–Mg, the film's atom first); contacts within 1.17 times their covalent radii and 0.7 Å of both atoms' shortest: Ag–Mg 10.4 per nm² at 2.95–3.14 Å, Ca–Mg 15.6 per nm² at 3.12–3.66 Å", "structure": {"cell_A": [[9.425, 0.0, 0.0], [-4.713, 8.163, 0.0], [0.0, 0.0, 40.32]], "symbols": "Mg Mg Mg Mg Mg Mg Mg Mg Mg Mg Mg Mg Mg Mg Mg Mg Mg Mg Mg Mg Mg Mg Mg Mg Mg Mg Mg Mg Mg Mg Mg Mg Mg Mg Mg Mg Mg Mg Mg Mg Mg Mg Mg Mg Mg Ca Ag Ag Ca Ca Ag Ag Ca Ca Ag Ag Ca Ca Ag Ag Ca Ca Ag Ag Ca Ca Ag Ag Ca Ca Ag Ag Ca Ca Ag Ag Ca Ca Ag Ag Ca Ca Ag Ag Ca Ca Ag Ag Ca Ca Ag Ag Ca", "substrate_atoms": 45, "positions_from_the_learned_potential_A": [[1.57, 0.91, 6.6], [0.0, 1.81, 9.21], [1.57, 0.91, 11.81], [0.03, 1.85, 14.37], [1.51, 0.86, 17.01], [0.0, 3.63, 6.6], [-1.57, 4.53, 9.21], [0.0, 3.63, 11.81], [-1.52, 4.55, 14.37], [-0.06, 3.6, 17.42], [-1.57, 6.35, 6.6], [-3.14, 7.25, 9.21], [-1.57, 6.35, 11.81], [-3.15, 7.25, 14.43], [-1.65, 6.32, 17.01], [4.71, 0.91, 6.6], [3.14, 1.81, 9.21], [4.71, 0.91, 11.81], [3.17, 1.81, 14.48], [4.73, 0.93, 17.45], [3.14, 3.63, 6.6], [1.57, 4.53, 9.21], [3.14, 3.63, 11.81], [1.56, 4.53, 14.46], [3.19, 3.69, 17.02], [1.57, 6.35, 6.6], [0.0, 7.25, 9.21], [1.57, 6.35, 11.81], [0.01, 7.29, 14.49], [1.65, 6.36, 17.02], [7.85, 0.91, 6.6], [6.28, 1.81, 9.21], [7.85, 0.91, 11.81], [6.25, 1.8, 14.26], [7.79, 0.94, 16.64], [6.28, 3.63, 6.6], [4.71, 4.53, 9.21], [6.28, 3.63, 11.81], [4.69, 4.57, 14.36], [6.29, 3.55, 16.66], [4.71, 6.35, 6.6], [3.14, 7.25, 9.21], [4.71, 6.35, 11.81], [3.15, 7.22, 14.36], [4.71, 6.36, 17.24], [1.19, 4.36, 33.72], [4.13, 3.34, 32.97], [2.96, 5.38, 31.38], [2.36, 2.32, 30.63], [2.95, 5.38, 28.24], [2.36, 2.32, 27.47], [4.72, 6.4, 25.85], [4.13, 3.34, 25.08], [1.24, 4.39, 22.68], [4.15, 3.37, 21.98], [3.0, 5.39, 19.67], [5.94, 4.27, 19.66], [3.54, 0.28, 33.72], [1.77, 7.42, 32.97], [5.31, 1.3, 31.38], [0.01, 6.4, 30.63], [5.31, 1.3, 28.24], [0.01, 6.4, 27.47], [7.08, 2.32, 25.85], [1.77, 7.42, 25.08], [3.48, 0.24, 22.67], [1.83, 7.42, 21.98], [5.26, 1.27, 20.32], [8.21, 0.35, 19.66], [7.08, 2.32, 33.72], [0.6, 1.3, 32.97], [-0.58, 3.34, 31.38], [8.25, 0.28, 30.63], [-0.58, 3.34, 28.24], [8.25, 0.28, 27.47], [1.19, 4.36, 25.85], [0.6, 1.3, 25.08], [7.07, 2.32, 22.73], [0.56, 1.26, 21.99], [-0.55, 3.36, 20.33], [2.35, 2.31, 19.81], [4.72, 6.4, 33.72], [-1.76, 5.38, 32.97], [-2.94, 7.42, 31.38], [5.9, 4.36, 30.63], [-2.94, 7.42, 28.24], [5.9, 4.36, 27.47], [3.54, 0.28, 25.85], [-1.76, 5.38, 25.08], [4.72, 6.39, 22.55], [-1.81, 5.38, 21.98], [-2.97, 7.38, 19.63], [0.01, 6.39, 19.81]], "relaxed_positions_A": [[1.57, 0.91, 6.6], [0.0, 1.81, 9.21], [1.57, 0.91, 11.81], [0.04, 1.86, 14.35], [1.5, 0.87, 16.99], [0.0, 3.63, 6.6], [-1.57, 4.53, 9.21], [0.0, 3.63, 11.81], [-1.52, 4.55, 14.36], [-0.05, 3.61, 17.41], [-1.57, 6.35, 6.6], [-3.14, 7.25, 9.21], [-1.57, 6.35, 11.81], [-3.15, 7.25, 14.4], [-1.65, 6.32, 16.98], [4.71, 0.91, 6.6], [3.14, 1.81, 9.21], [4.71, 0.91, 11.81], [3.17, 1.81, 14.47], [4.73, 0.93, 17.44], [3.14, 3.63, 6.6], [1.57, 4.53, 9.21], [3.14, 3.63, 11.81], [1.56, 4.53, 14.44], [3.2, 3.7, 17.0], [1.57, 6.35, 6.6], [0.0, 7.25, 9.21], [1.57, 6.35, 11.81], [0.01, 7.29, 14.47], [1.64, 6.37, 17.0], [7.85, 0.91, 6.6], [6.28, 1.81, 9.21], [7.85, 0.91, 11.81], [6.24, 1.79, 14.26], [7.79, 0.94, 16.63], [6.28, 3.63, 6.6], [4.71, 4.53, 9.21], [6.28, 3.63, 11.81], [4.69, 4.57, 14.35], [6.28, 3.56, 16.64], [4.71, 6.35, 6.6], [3.14, 7.25, 9.21], [4.71, 6.35, 11.81], [3.16, 7.22, 14.34], [4.71, 6.36, 17.25], [1.19, 4.35, 33.76], [4.13, 3.33, 33.01], [2.95, 5.37, 31.42], [2.36, 2.31, 30.67], [2.95, 5.37, 28.28], [2.36, 2.31, 27.51], [4.72, 6.39, 25.89], [4.13, 3.33, 25.12], [1.24, 4.39, 22.7], [4.16, 3.36, 21.99], [3.02, 5.39, 19.64], [5.97, 4.25, 19.67], [3.54, 0.27, 33.76], [1.77, 7.41, 33.01], [5.31, 1.29, 31.42], [0.0, 6.39, 30.67], [5.31, 1.29, 28.28], [0.01, 6.39, 27.51], [7.08, 2.31, 25.89], [1.77, 7.41, 25.12], [3.48, 0.23, 22.69], [1.82, 7.43, 22.0], [5.27, 1.27, 20.32], [8.19, 0.37, 19.67], [7.08, 2.31, 33.76], [0.6, 1.29, 33.01], [-0.58, 3.33, 31.42], [8.25, 0.27, 30.67], [-0.58, 3.33, 28.28], [8.25, 0.27, 27.51], [1.18, 4.35, 25.89], [0.6, 1.29, 25.12], [7.07, 2.31, 22.76], [0.55, 1.27, 22.0], [-0.55, 3.35, 20.33], [2.35, 2.31, 19.81], [4.72, 6.39, 33.76], [-1.76, 5.37, 33.01], [-2.94, 7.41, 31.42], [5.9, 4.35, 30.67], [-2.94, 7.41, 28.28], [5.9, 4.35, 27.51], [3.54, 0.27, 25.89], [-1.76, 5.37, 25.12], [4.72, 6.39, 22.53], [-1.81, 5.35, 22.0], [-2.99, 7.37, 19.6], [0.01, 6.38, 19.82]], "largest_force_eV_per_A": 0.021}, "run_times": ["structure search with the learned potential PET-MAD and D3 (93 atoms): 83 s on 16 vCPUs (Intel Xeon).", "r²SCAN+rVV10 relaxation of a slab in our DFT code (93 atoms): 245 s on 16 vCPUs (AMD EPYC).", "r²SCAN+rVV10 single point of a slab in our DFT code, 3 runs (45 to 93 atoms): 45 to 148 s each on 16 vCPUs (AMD EPYC).", "r²SCAN+rVV10 relaxation of a slab in our DFT code (45 atoms): 16 s on 16 vCPUs (AMD EPYC).", "r²SCAN+rVV10 relaxation of a slab in our DFT code (48 atoms): 148 s on 16 vCPUs (AMD EPYC)."]}